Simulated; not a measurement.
{"formula": "Sr0.25Ca0.75WO4", "space_group": "I4_1/a", "property": "random alloy", "of": {"alloy": "Sr1-xCaxWO4", "x": 0.75}, "method": {"name": "r²SCAN on a special quasirandom cell of 120 atoms, at 0 K and without the entropy of mixing; the gap is HSE06's without spin–orbit coupling, self-consistent on one k-point, plus what a dense mesh adds in the end members, and with degenerate band edges averaged", "program": "The DFT code, and icet 4.0 for the arrangement", "known_error": "In our tests on 35 oxides of early transition metals to which it gave over 4 eV, HSE06's gap was always wider than the measured one, mostly an edge of absorption, by 1.0 eV on average; in 15 alloys, mostly of tetrahedral semiconductors, its bowing was 0.2 eV off on average."}, "notes": ["A point with no name holds a band edge of an end member, and in the alloy may lie on a valley's slope.", "The gap with spin–orbit coupling is HSE06's, less the 0.04 eV that the coupling takes from the end members' gaps in r²SCAN, in proportion.", "In our tests two codes' mixing energies differed by up to 1.3 meV per atom, which here would be 0.04 eV in the interaction parameter.", "The distances are means over each shared site's 8 nearest atoms.", "The formation energy is relative to fcc Ca, fcc Sr (ferromagnetic in r²SCAN, unlike the real metal; the moments lower that metal by about 8 meV per Sr atom), bcc W and O₂ molecules.", "Coordinates of k are in the reciprocal axes of the conventional cell."], "values": {"band_gap_eV": 5.79, "band_gap_with_spin_orbit_eV": 5.75, "gap_type": "direct", "valence_top_at": "Γ", "conduction_bottom_at": "Γ", "gaps_to_the_conduction_edge_at_other_points_eV": {"near k = (0.36, 0.54, 0)": 6.05}, "bowing_at_this_x_eV": 0.03, "end_members_gaps_in_this_structure_eV": {"SrWO4": 6.07, "CaWO4": 5.71}, "mixing_energy_meV_per_atom": 4.8, "interaction_parameter_eV_per_shared_site": 0.152, "formation_energy_eV_per_atom": -2.874, "density_g_per_cm3": 6.19, "volume_Å3_per_atom": 13.4, "volume_above_vegards_law_percent": 0.1, "mean_nearest_neighbour_distances_Å": {"Sr–O": 2.55, "Ca–O": 2.47}}, "structure": {"origin_choice": 2, "cell": {"a": 5.291, "c": 11.493}, "sites": [[{"Sr": 0.25, "Ca": 0.75}, "4a", 0, 0.25, 0.125], ["W", "4b", 0, 0.25, 0.625], ["O", "16f", 0.1503, 0.0104, 0.7101]], "relaxed_in": "r²SCAN", "starting_structure": "one between the relaxed SrWO4 and CaWO4, both begun in the structure of SrWO4, which is a calculated one from the Materials Project"}, "ground_state": {"method": "r²SCAN", "program": "dft", "energy_above_hull_meV_per_atom": 5}, "notes_on_the_results": {"notes": ["The structure is the supercell's average, in SrWO4's symmetry, and the atoms lie up to 0.12 Å from its sites. A learned potential took the relaxation's first steps, and DFT finished it."]}, "run_times": {"this_property": ["r²SCAN single point, 4 runs (12 atoms): from 3 s (32 k-points) to 10 s (80 k-points) on 4 vCPUs (AMD EPYC), summing to 24 s.", "r²SCAN relaxation (12 atoms, 75 k-points, 5 steps): 6 s on 4 vCPUs (AMD EPYC).", "r²SCAN single point with band energies, 3 runs (12 atoms): from 6 s (75 k-points, bands at 3 k-points) to 12 s (75 k-points, bands at 49 k-points) on 4 vCPUs (AMD EPYC), summing to 24 s.", "r²SCAN+SOC single point with band energies, 2 runs (12 atoms): 7 s (32 k-points, bands at 6 k-points) and 12 s (10 k-points, bands at 2 k-points) on 4 vCPUs (AMD EPYC).", "The learned potential PET-MAD, first guess at the structure, which DFT may not use (12 atoms): 14 s on 4 vCPUs (AMD EPYC).", "r²SCAN single point, 3 runs (12 atoms): from 11 s (80 k-points) to 13 s (245 k-points) on 4 vCPUs (Intel Xeon), summing to 36 s.", "r²SCAN relaxation (12 atoms, 75 k-points, 5 steps): 15 s on 4 vCPUs (Intel Xeon).", "r²SCAN relaxation (120 atoms, 2×2×2 k-mesh, 4 steps): 78 s on 16 vCPUs (Intel Xeon).", "r²SCAN single point with band energies, 3 runs (12 atoms): from 6 s (10 k-points, bands at 2 k-points) to 16 s (75 k-points, bands at 80 k-points) on 4 vCPUs (Intel Xeon), summing to 29 s.", "r²SCAN single point with band energies (120 atoms, 1 k-point, bands at 5 k-points): 52 s on 16 vCPUs (Intel Xeon).", "The learned potential PET-MAD, relaxations of the shaken end members, with the choice of their supercell (120 atoms): 68 s on 4 vCPUs (AMD EPYC).", "HSE06 single point with band energies, 2 runs (12 atoms, bands at 2 k-points): 13 s (32 k-points) and 23 s (10 k-points) on 16 vCPUs (AMD EPYC).", "HSE06 single point with band energies, 2 runs (12 atoms, bands at 2 k-points): 12 s (32 k-points) and 16 s (10 k-points) on 16 vCPUs.", "icet and the learned potential PET-MAD, search for a special quasirandom structure, and its relaxation to start DFT from (120 atoms): 37 s on 4 vCPUs (AMD EPYC).", "r²SCAN+SOC single point with band energies (12 atoms, 10 k-points, bands at 2 k-points): 12 s on 4 vCPUs (Intel Xeon).", "HSE06 single point with unfolded bands (120 atoms, 1 k-point, bands at 2 k-points): 42 min on 16 vCPUs (Intel Xeon).", "Together these used 12 vCPU-hours.", "Of these, the runs added for a random alloy's supercell (methods run: r²SCAN, a learned potential, HSE06, r²SCAN+SOC) used 12 vCPU-hours.", "A calculation may also rest on runs that weren't added for it.", "Its runs, timed or not, include those on its pure end members."]}}